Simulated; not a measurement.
{"formula": "C15H16INO", "space_group": "P-1", "property": "refractive index and optical absorption", "method": {"name": "r²SCAN+rVV10 by independent particles, moved to HSE06's gap, without excitons, local fields, phonons or spin–orbit coupling", "program": "dft", "known_error": "In our tests on three crystals of molecules or rare-gas atoms the refractive index was 6 to 9% too high, partly because their relaxed cells are denser than the measured ones."}, "notes": ["Local fields, which are strong in a molecule or a molecular ion, would lower the index most along its bonds, and can halve the birefringence, though they hardly changed a carbonate's. If p, d or f levels of I form a band edge, spin–orbit coupling mixes them, which can brighten a weak or forbidden transition, though not one that parity forbids, and can shrink the spread between polarisations.", "The onsets rest on HSE06's gap, which is too narrow in such crystals, and leave out excitons, which lower a real edge and so take back much of that error, or reverse it. In our two tests, that gap lay 0.3 and 0.4 eV above the measured edge of absorption.", "Coordinates of k are in the reciprocal axes of the conventional cell.", "The remaining notes are on the crystal's structure and ground state.", "With spin–orbit coupling a gap in r²SCAN+rVV10 is usually too narrow, so it needn't be nearer the real one than the gap without."], "caution": "Some of these results are doubtful; see the notes after them.", "values": {"refractive_index_at_long_wavelengths": 1.99, "electronic_permittivity": 3.94, "refractive_index_at_589_nm": 2.27, "refractive_index_at_589_nm_by_polarisation": {"at 44° from c": 1.67, "at 36° from b": 1.99, "at 30° from a": 2.96}, "birefringence_at_long_wavelengths": 0.776, "birefringence_at_589_nm": 1.297, "abbe_number": null, "onset_of_direct_absorption_at_1_per_μm_eV": 2.5, "onset_above_band_gap_eV": 0.07, "onset_of_direct_absorption_at_10_per_μm_eV": 2.57, "direct_absorption_at_589_nm_per_μm": 0, "efficiency_of_an_ideal_solar_cell_0.5_μm_thick_by_direct_absorption_percent": 12.2}, "structure": {"cell": {"a": 7.239, "b": 8.272, "c": 11.809, "alpha": 89.82, "beta": 92.27, "gamma": 103.95}, "sites": [["C", "2i", -0.0126, 0.2373, 0.2226], ["C", "2i", 0.154, 0.6359, 0.6197], ["C", "2i", 0.1647, 0.7598, 0.7031], ["C", "2i", 0.1581, 0.3501, 0.223], ["C", "2i", 0.2094, 0.1229, 0.4914], ["C", "2i", 0.3043, 0.6393, 0.5513], ["C", "2i", 0.2975, 0.2142, 0.0696], ["C", "2i", 0.3338, 0.8857, 0.7136], ["C", "2i", 0.3116, 0.337, 0.1533], ["C", "2i", 0.3627, 0.5595, 0.8901], ["C", "2i", 0.3732, 0.6803, 0.9711], ["C", "2i", 0.4526, 0.2056, 0.0081], ["C", "2i", 0.4731, 0.7652, 0.5647], ["C", "2i", 0.4878, 0.8895, 0.6468], ["C", "2i", 0.4918, 0.414, 0.7481], ["H", "2i", 0.0399, 0.8687, 0.8349], ["H", "2i", 0.0284, 0.5339, 0.6101], ["H", "2i", 0.1195, 0.1533, 0.5559], ["H", "2i", 0.1455, 0.1286, 0.4066], ["H", "2i", 0.1828, 0.4553, 0.2804], ["H", "2i", 0.1625, 0.1261, 0.0537], ["H", "2i", 0.2329, 0.4653, 0.8695], ["H", "2i", 0.2309, -0.0019, 0.5058], ["H", "2i", 0.2486, 0.6843, 0.0181], ["H", "2i", 0.2975, 0.542, 0.489], ["H", "2i", 0.3433, 0.9838, 0.776], ["H", "2i", 0.3461, 0.339, 0.7506], ["H", "2i", 0.3832, 0.0128, 0.3401], ["H", "2i", 0.4067, 0.6615, 0.2312], ["H", "2i", 0.4392, 0.1105, 0.9433], ["H", "2i", 0.4843, 0.5356, 0.3366], ["O", "2i", 0.3865, 0.2456, 0.5042], ["N", "2i", 0.4845, 0.4493, 0.1694], ["I", "2i", 0.064, 0.8004, 0.2072]], "relaxed_in": "r²SCAN+rVV10", "starting_structure": "a measured one from the Crystallography Open Database"}, "ground_state": {"method": "r²SCAN+rVV10", "program": "dft", "energy_above_hull_meV_per_atom": 191, "magnetic_order": "none"}, "notes_on_the_results": {"notes": ["Every transition is moved up by 0.59 eV, which makes the least direct gap 2.47 eV, as in HSE06. The band gap in HSE06 is 2.43 eV, and without phonons nothing is absorbed between the two.", "The transition across r²SCAN+rVV10's least direct gap, at the zone-boundary point k = (0, 0, 0.5), is forbidden or nearly so: its Kane energy 2|p|²/m is under 0.01 eV. The first transition at that point whose mean Kane energy is 1 eV or more lies 0.41 eV higher.", "Some polarisation reaches 1 per μm at 2.49 eV, and at 2.68 eV all of them do, a spread of 0.19 eV. The first polarisation lies at 29° from a and the last at 34° from c, 87° apart.", "Up to 9 eV, the mean ε₂, smoothed by 0.1 eV, has 5 peaks, of which the lowest in energy and the most prominent are 8.6 at 3.0 eV, 1.0 at 3.7 eV, 4.0 at 6.4 eV and 2.2 at 7.6 eV.", "The mean index rises by 0.9010 from 656 to 486 nm, for an Abbe number of 1.4, which doesn't count, since the crystal absorbs at or near those wavelengths.", "Sunlight (AM1.5G) offers 7.0 mA/cm² above the band gap of 2.43 eV, of which a film 500 nm thick on a mirror, with no reflection at its front, absorbs 6.2. With only the radiative loss of a perfect absorber with that gap, a film's efficiency would be 12.2%.", "Spin–orbit coupling, which is left out, narrows the least direct gap by 0.19 eV, and may move the onsets by as much.", "The remaining notes are on the crystal's structure and ground state.", "Its volume ends 7% smaller than in the measured structure from which it began. The calculation leaves out thermal and zero-point expansion.", "In our tests on crystals of molecules, so narrow a gap in r²SCAN+rVV10 was typically 25 to 40% narrower than HSE06's, which may itself be too narrow."]}, "run_times": {"this_property": ["HSE06 single point with band energies (68 atoms, 18 k-points, bands at 6 k-points): 32 s on 32 vCPUs (Intel Xeon).", "r²SCAN+rVV10 single point with independent-particle optics (68 atoms, 24 k-points, 269 bands, k·p interpolation between the k-points): 63 s on 16 vCPUs (Intel Xeon).", "r²SCAN+rVV10 single point with independent-particle optics (68 atoms, 24 k-points, 1 k-point for the optics, 88 empty bands): 61 s on 16 vCPUs (Intel Xeon).", "Together these used 50 vCPU-minutes."]}}